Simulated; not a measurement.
{"formula": "Cu6MgO8", "space_group": "Fm-3m", "property": "surface energy and work function", "of": {"face": "(1 1 0)", "termination": "half a plane of O, with half a plane of Cu at 0.22 Å, half a plane of O at 0.43 Å and Cu2MgO4 at 1.82 Å beneath it as cut"}, "method": {"name": "r²SCAN on a slab", "program": "dft", "known_error": "In our r²SCAN tests on four faces of Fe and Ni, work functions were 0.25 to 1.0 eV too low, and Fe's mean surface energy matched measurement; other magnets' are untested."}, "notes": ["The slab was started in the crystal's magnetic order, and no other was tried at the face.", "The surface stress is rough: in our test on one face of a metal, it went from 0.8 to 1.9 N/m with the mesh and the thickness.", "The moments are sizes, for each element's outermost atoms, however deep those lie. Each is within a sphere whose radius is about 0.4 of its atom's shortest bond, so a change in that bond at the face changes the value by that alone.", "The cut isn't flat, but goes round some atoms.", "The cut breaks 10.5 Cu–O (1.87 Å) and 3.5 Mg–O (2.21 Å) bonds per nm², for the two new faces together.", "The slab is bare and stoichiometric. A learned potential (PET-OMat) chose its cut and starting positions, from which r²SCAN relaxed it. A reconstruction may have been missed, and no other thickness was tried.", "The remaining notes are on the crystal's structure and ground state.", "Without a U, r²SCAN can turn an insulating oxide or halide with moments into a metal.", "r²SCAN can give a metal moments that are too large, or that the real one lacks, and can choose the wrong order."], "caution": "The crystal's structure or ground state is in some doubt; see the notes after the results.", "values": {"surface_energy_J_per_m2": 0.98, "work_function_eV": 5.62, "tensile_surface_stress_averaged_over_directions_N_per_m": 1.0, "outer_atoms_move_out_from_slab_middle_A": {"O": -0.19}, "moment_within_spheres_of_topmost_atoms_μB": {"Cu": 0.5}, "their_moment_within_spheres_in_the_crystal_μB": {"Cu": 0.36}}, "structure": {"cell": {"a": 9}, "sites": [["Cu", "24d", 0, 0.25, 0.25], ["Mg", "4a", 0, 0, 0], ["O", "32f", 0.1411, 0.1411, 0.1411]], "relaxed_in": "r²SCAN", "starting_structure": "a calculated one, made by putting other elements into a structure from the Materials Project or the Crystallography Open Database and relaxing it with the learned potential PET-OMat", "slab": {"atoms": 60, "thickness_A": 12.8, "surface_cell": {"a": 6.33, "b": 8.99, "gamma": 90.0}}}, "ground_state": {"method": "r²SCAN", "program": "dft", "energy_above_hull_meV_per_atom": 16, "magnetic_order": "ferrimagnetic", "kind_of_order_is_decided_in_this_method": false}, "notes_on_the_results": {"notes": ["The remaining notes are on the crystal's structure and ground state.", "The magnetic order is undecided, since the lowest states are too close to rank with confidence.", "In its magnetic order, a distortion strains the crystal by up to 0.7% and shifts atoms by up to 0.03 Å, which is averaged out in the structure that is given."]}, "run_times": {"this_property": ["The learned potential PET-OMat, first guess at the structure, which DFT may not use (15 atoms): 10 s on 4 vCPUs (AMD EPYC).", "The learned potential PET-OMat, screening and relaxations of candidate slabs, 3 runs (at most 96 atoms): from 66 s (1 face) to 2.9 min (8 faces) on 16 vCPUs, summing to 5.2 min.", "r²SCAN relaxation in a fixed cell (30 atoms, 36 k-points, spin-polarised, cell with vacuum, 5 steps): 6 s on one H100 GPU.", "r²SCAN relaxation in a fixed cell, 3 runs (spin-polarised, cell with vacuum): from 3.6 min (60 atoms, 30 k-points, 6 steps) to 17 min (75 atoms, 18 k-points, 10 steps) on 16 vCPUs (AMD EPYC), summing to 28 min.", "r²SCAN single point, 4 runs (spin-polarised): from 3.4 min (15 atoms, 1,053 k-points) to 4.7 min (15 atoms, 1,152 k-points) on 4 vCPUs, summing to 16 min.", "r²SCAN single point, 3 runs (spin-polarised, cell with vacuum): from 3.3 min (60 atoms, 63 k-points) to 7.7 min (75 atoms, 36 k-points) on 16 vCPUs (AMD EPYC), summing to 18 min.", "Together these used 15 vCPU-hours and 6 s of an H100.", "These runs were for 4 cuts of its faces together."]}}